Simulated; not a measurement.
{"formula": "Au", "space_group": "P6_3/mmc", "property": "Bader charges", "method": {"name": "r²SCAN, with Bader's analysis of the density", "program": "our DFT code", "known_error": "In our tests on over 100 crystals, our DFT code's and VASP's mean charges of an element differed by 0.01 e in the median, and by about 0.3 e at most, in perchlorates, where our DFT code's match a calculation with all the electrons."}, "notes": ["A Bader charge is not an oxidation state: in a salt it's usually smaller, and in an alloy it also counts how the atoms share the space.", "Our own script averages the atoms' charges, and gives any maximum of the density on a bond between two like atoms of a non-metal or metalloid to those atoms.", "Electrons between the atoms, as in an electride, count as an atom's unless the density has a maximum there.", "The values leave out spin–orbit coupling."], "values": {"mean_charges_e": {"Au": 0.0}, "mean_basin_volumes_Å3": {"Au": 17.6}}, "structure": {"cell": {"a": 2.888, "c": 4.866}, "sites": [["Au", "2c", "1/3", "2/3", 0.25]], "relaxed_in": "r²SCAN", "starting_structure": "a calculated one from the Open Quantum Materials Database"}, "ground_state": {"method": "r²SCAN", "program": "our DFT code", "energy_above_hull_meV_per_atom": 7, "magnetic_order": "none"}, "notes_on_the_results": {"notes": ["The remaining notes are on the crystal's structure and ground state.", "The crystal's relaxation began in space group Cmcm with 2 atoms in the primitive cell, and ended within 0.03 Å of the higher symmetry of space group P6_3/mmc.", "The crystal lies 7 meV per atom above another structure of this formula, one from the Materials Project in space group Fm-3m."]}, "run_times": {"this_property": ["Our DFT code, r²SCAN single point with Bader charges (2 atoms, 6,000 k-points): 17 s on 4 vCPUs (AMD EPYC)."]}}